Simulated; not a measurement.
{"formula": "Tl3CeAc2Se6", "space_group": "C2/m", "property": "effective masses", "method": {"name": "r²SCAN+rVV10 without spin–orbit coupling or phonons, as the bare bands' conductivity masses, averaged over each edge's carriers at 300 K", "program": "The DFT code and BoltzTraP2 26.3.1"}, "notes": ["A carrier's mass is the harmonic mean over directions.", "The distance to the next band is the least at one k-point, among the states within 0.1 eV of the edge.", "A density-of-states mass is that of one band with both spins which would hold as many carriers.", "Spin–orbit coupling on its heavy atoms can change the masses markedly.", "The moments are held in their order, which a real crystal may have lost at 300 K. Another order, even of nearly the same energy, can halve or double a heavy mass.", "Values are capped at 50 mₑ. A heavier mass is only rough, and the interpolation's noise can make it far too light.", "Coordinates of k are in the reciprocal axes of the conventional cell.", "The remaining notes are on the crystal's structure and ground state.", "r²SCAN leaves the 4f electron of trivalent Ce at the Fermi level, which can make an insulator a metal. A partly filled 4f shell has several states in r²SCAN, and a calculation can end in one that is up to 0.1 eV per atom above the lowest.", "The ground state leaves out spin–orbit coupling, which may narrow its gap.", "r²SCAN+rVV10 can choose the wrong magnetic order, or give one to a crystal that really has none."], "caution": "Some of these results are doubtful; see the notes after them.", "values": {"electron_mass_mₑ": 12, "electron_masses_by_direction_mₑ": {"at 3° from a": 8.3, "along b": 10, "at 3° from the normal to the ab plane": 32}, "electron_density_of_states_mass_mₑ": 10, "effective_density_of_conduction_states_at_300_K_per_cm3": 8.2e+20, "conduction_bottom_at": "zone-boundary point k = (0.5, 0.5, −0.5)", "distance_to_the_next_conduction_band_of_its_spin_eV": 0.0, "distance_to_the_conduction_bottom_of_the_other_spin_eV": 0.39, "hole_mass_mₑ": "over 50", "hole_masses_by_direction_mₑ": {"at 2° from a": "over 50", "along b": "over 50", "at 2° from the normal to the ab plane": "over 50"}, "hole_density_of_states_mass_mₑ": 20, "effective_density_of_valence_states_at_300_K_per_cm3": 2.2e+21, "valence_top_at": "Γ", "distance_to_the_next_valence_band_of_its_spin_eV": 0.67, "distance_to_the_valence_top_of_the_other_spin_eV": 0.63}, "structure": {"cell": {"a": 7.75, "b": 13.415, "c": 8.015, "beta": 108.79}, "sites": [["Tl", "2a", 0, 0, 0], ["Tl", "4g", 0, 0.3325, 0], ["Ce", "2d", 0, 0.5, 0.5], ["Ac", "4h", 0, 0.1666, 0.5], ["Se", "4i", 0.2506, 0, 0.7204], ["Se", "8j", 0.234, 0.3387, 0.7178]], "relaxed_in": "r²SCAN+rVV10", "starting_structure": "a calculated one from the Alexandria database"}, "ground_state": {"method": "r²SCAN+rVV10", "program": "dft", "energy_above_hull_meV_per_atom": 23, "magnetic_order": "ferromagnetic", "kind_of_order_is_decided_in_this_method": false}, "notes_on_the_results": {"notes": ["The valence band comes within 0.02 eV of its top at the zone-boundary point k = (0.5, 0.5, −0.5) too.", "Holes, whose edge lies at Γ: 1500 mₑ at 2° from a, 1700 along b and 2800 at 2° from the normal to the ab plane, with a harmonic mean of 1900. Their band comes within 0.02 eV of that edge at the zone-boundary point k = (0.5, 0.5, −0.5), where the gap counts as direct. Their density-of-states mass, that of one band with both spins which would hold as many carriers as all their valleys do, is 19.5 mₑ. At the edge's own wavevector, the next band of its spin lies 1.77 eV lower. Among the states within 0.1 eV of the edge, that vertical distance falls to about 0.67 eV. The other spin's edge lies about 0.63 eV lower.", "HSE06 puts the valence top at zone-boundary point k = (0, 0, 0.5), so the holes' masses may differ from these.", "The gap of these bands, 1.04 eV, is well under HSE06's, 2.27, so their edges may be other states than the real ones, or have other shapes.", "The conduction band may be cerium's 4f, which r²SCAN misplaces.", "The remaining notes are on the crystal's structure and ground state.", "The magnetic order is undecided, since the lowest states are too close to rank with confidence. The spins lie 7.7 Å or more apart and hardly couple, so they would be paramagnetic at all but the lowest temperatures.", "Beside the open 4f shell of trivalent Ce, the gap in r²SCAN+rVV10 usually opens at the 4f levels, and one of this size was typically a third of HSE06's in our tests."], "on_the_method": {"known_error": "We have no test on magnets or on bands as narrow as its electrons' and holes', whose masses depend strongly on the functional, and whose real carriers often hop as small polarons."}}, "run_times": {"this_property": ["r²SCAN+rVV10 single point with band energies, 10 runs (12 atoms, 96 k-points, spin-polarised): from 2.1 min to 12 min (both of those: bands at 320 k-points) on 16 vCPUs, summing to 55 min.", "BoltzTraP2, band interpolation and Boltzmann transport (12 atoms, 8 bands, 313 irreducible k-points): 7 s on 4 vCPUs (AMD EPYC).", "Together these used 15 vCPU-hours."]}}